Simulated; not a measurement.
{"formula": "Cu2TeCl6", "space_group": "R-3", "property": "one free layer's structure and bands, and the energy to peel it off the crystal", "method": {"name": "r²SCAN+rVV10, with HSE06 for the gap that is marked so", "program": "dft", "known_error": "In our tests its exfoliation energies lay within the wide scatter of measurements for three crystals and 35% under the one measurement for a fourth, the gaps of 11 monolayers were on average a fifth narrower than tunnelling spectra give on a substrate (which itself narrows them), and the ionisation energies of three dichalcogenides were within 0.15 eV of the usual values on a substrate, so that with the narrow gaps their affinities came out 0.4 to 0.6 eV too large, while wide-gap BN's ionisation energy was 1.5 eV too small. Those tests were all without HSE06."}, "notes": ["The layer's other figures leave out spin–orbit coupling.", "The shortest contact between the crystal's layers is Cl–Cl.", "The layer was relaxed with about 14 Å of vacuum between its images, keeping its symmetry, and wasn't tested for distortions or unstable vibrations. Its cell is converged to about 0.3% by its stress, with any steps made between relaxations in fixed cells.", "The space group and the ground state are the bulk crystal's, as are the sizes of the errors in the later notes, though their warnings about the method hold for the layer too.", "The remaining notes are on the crystal's structure and ground state.", "r²SCAN binds monovalent Cu in halides too weakly against divalent Cu and the metal, by 0.3 to 0.5 eV for each Cu atom in our tests against measurement. So it makes the real CuCl, CuBr and CuI unstable, and halides with less Cu too stable.", "r²SCAN+rVV10 puts Cu's and Ag's filled d levels too high, so such a compound's gap is typically 1 to 2 eV too narrow, and can close.", "With spin–orbit coupling a gap in r²SCAN+rVV10 is usually too narrow, so it needn't be nearer the real one than the gap without."], "caution": "Some of these results are doubtful; see the notes after them.", "values": {"exfoliation_energy_meV_per_Å2": 16.0, "exfoliation_energy_meV_per_atom": 63, "layer_band_gap_eV": 1.68, "layer_gap_is_direct": null, "layer_least_direct_gap_eV": 1.69, "layer_least_direct_gap_at": "Γ", "layer_band_gap_hse06_eV": 2.66, "layer_band_gap_with_spin_orbit_eV": 1.43, "layer_ionisation_energy_eV": 6.06, "layer_electron_affinity_eV": 4.38, "layer_magnetic_order": "none", "layer_thickness_between_outermost_nuclei_Å": 2.97, "layer_strain_when_freed_percent": 0.4, "layer_spacing_in_the_crystal_Å": 5.93, "shortest_contact_between_layers_Å": 3.62}, "structure": {"free_layer": {"layer_group_in_its_standard_setting": "p-3", "cell": {"a": 6.44, "b": 6.44, "gamma": 120.0}, "columns": ["element", "x", "y", "height_Å"], "atoms": [["Cu", 0.3333, 0.6667, -1.284], ["Cu", 0.6667, 0.3333, 1.284], ["Te", 0.0, 0.0, 0.0], ["Cl", 0.3341, 0.0086, -1.483], ["Cl", 0.6745, 0.666, -1.483], ["Cl", 0.9914, 0.3255, -1.483], ["Cl", 0.0086, 0.6745, 1.483], ["Cl", 0.3255, 0.334, 1.483], ["Cl", 0.666, 0.9914, 1.483]], "relaxed_in": "r²SCAN+rVV10"}, "bulk_crystal": {"cell": {"a": 6.414, "c": 17.802}, "sites": [["Cu", "6c", 0, 0, 0.2536], ["Te", "3a", 0, 0, 0], ["Cl", "18f", -0.0128, 0.324, 0.9165]], "relaxed_in": "r²SCAN+rVV10", "starting_structure": "a calculated one, made by putting other elements into a structure from the Materials Project or the Crystallography Open Database and relaxing it with the learned potential PET-OMat"}}, "ground_state": {"method": "r²SCAN+rVV10", "program": "dft", "energy_above_hull_meV_per_atom": 63, "magnetic_order": "none"}, "notes_on_the_results": {"notes": ["The layer's gap comes out indirect, with its valence top at K and its conduction bottom at Γ, but by under 0.1 eV, too little for the method to settle.", "In HSE06, by the DFT code, at the same positions and without spin–orbit coupling, the layer's gap is 2.66 eV, indirect by 0.13 eV. The crystal's gap in HSE06 is 2.59 eV.", "In the DFT code's r²SCAN+rVV10, the layer's gap is 1.43 eV with spin–orbit coupling and 1.68 eV without."]}, "run_times": {"this_property": ["r²SCAN+rVV10 single point, 7 runs (9 atoms): from 9 s (16 k-points, cell with vacuum) to 19 s (80 k-points) on 4 vCPUs (Intel Xeon), summing to 96 s.", "r²SCAN+rVV10 relaxation in a fixed cell, 3 runs (9 atoms, 16 k-points, cell with vacuum): from 19 s to 20 s (both of those: 4 steps) on 4 vCPUs (Intel Xeon), summing to 59 s.", "r²SCAN+rVV10 single point with band energies, 4 runs (9 atoms, 16 k-points, cell with vacuum): from 12 s (bands at 10 k-points) to 18 s (bands at 20 k-points) on 4 vCPUs (Intel Xeon), summing to 60 s.", "HSE06 single point with band energies (9 atoms, 32 k-points, bands at 1 k-point, cell with vacuum): 34 s on 32 vCPUs (Intel Xeon).", "HSE06 single point with band energies (9 atoms, 4×4×4 k-mesh, bands at 4 k-points): 13 s on 16 vCPUs (AMD EPYC).", "r²SCAN+rVV10+SOC single point with band energies, 2 runs (9 atoms, 9 k-points, cell with vacuum): 11 s (bands at 10 k-points) and 13 s (with a search for the band edges over many further k-points) on 16 vCPUs (Intel Xeon).", "Together these used 42 vCPU-minutes."]}}